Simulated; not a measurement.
{"formula": "MnB", "space_group": "Pnma", "property": "a structure, formation energy and energy above competing phases from up to four learned potentials", "method": {"name": "a look by learned potentials, starting from the crystal as relaxed in r²SCAN", "program": "UPET 0.3.1; MACE 0.3.16; ASE 3.30", "run_in": "the learned potential PET-OMATPES", "as_run": ["Learned potentials relaxed the crystal again, with its symmetry kept, so the structure and all values here come from their relaxations and not from DFT's. They give no moments and no gap. This is PET-OMATPES's structure."], "in_general": "Up to four learned potentials, and not DFT, relax the crystal, its elements and its likeliest competing phases: PET-MAD 1.6 and PET-OMATPES, which learned r²SCAN, and PET-OMat and MACE-MPA-0, which learned PBE. The first that suits it gives the values. None has dispersion or tells magnetic orders apart. For nine in ten dense, nonmagnetic crystals, volume was within 1% of r²SCAN's, and energy above competing phases within 25 meV per atom. ASE relaxes each structure, and our own scripts compare their energies. A gas is taken as a solid, with a fixed correction to r²SCAN's gas in the potentials that learned that functional.", "caveats": ["In our tests against r²SCAN, PET-OMATPES's formation energies were typically 0.05 eV too low for each Mn (with a scatter of 0.07)."]}, "notes": ["potential | learned from | space group | volume (Å³ per atom) | formation energy (eV per atom) | height above the lowest mixture (meV per atom) | height above the formula's lowest other listed structure (meV per atom)", "In our tests against r²SCAN, PET-OMATPES's formation energies were typically 0.05 eV too low for each Mn (with a scatter of 0.07).", "Fixed settings of the potentials' relaxations of a crystal and its competing phases, unless a run says otherwise: BFGS moves the atoms and the cell together, in steps of up to 0.15 Å, until the forces are under 0.003 eV/Å or ten energies in a row lie within 0.04 meV per atom. It stops after 300 steps, or fewer in a cell of over 20 atoms, and has then settled only if its energy moved by under 2 meV per atom in the last fifth of those steps."], "structure": {"cell": {"a": 5.482, "b": 2.957, "c": 4.107}, "sites": [["Mn", "4c", 0.1748, 0.25, 0.1225], ["B", "4c", 0.0339, 0.25, 0.6161]], "relaxed_in": "r²SCAN", "starting_structure": "a measured one from the Crystallography Open Database"}, "values": {"volume_in_a_learned_potential_at_its_own_relaxed_structure_in_Å³_per_atom": 8.34, "formation_energy_in_a_learned_potential_at_its_own_relaxed_structures_in_eV_per_atom": -0.521, "energy_above_competing_phases_in_a_learned_potential_at_its_own_relaxed_structures_in_meV_per_atom": -75}, "notes_on_the_results": {"notes": ["Learned potentials relaxed the crystal again, with its symmetry kept, so the structure and all values here come from their relaxations and not from DFT's. They give no moments and no gap. This is PET-OMATPES's structure.", "Relaxed MnB: space group Pnma, 8 atoms in the primitive cell, 8.34 Å³ per atom, 6.55 g/cm³", "{\"group\": \"Pnma\", \"cell\": {\"a\": 5.48, \"b\": 2.958, \"c\": 4.114}, \"sites\": [[\"Mn\", \"4c\", 0.1751, 0.25, 0.1228], [\"B\", \"4c\", 0.0342, 0.25, 0.6165]]}", "Neighbours: Mn has 7 B at 2.16 to 2.22 Å and 10 Mn at 2.62 to 2.96 Å. B has 2 B at 1.80 Å (110° apart) and 7 Mn at 2.16 to 2.22 Å.", "PET-OMATPES | r²SCAN | Pnma | 8.34 | −0.521 | −75 | 4", "PET-OMat | PBE | Pnma | 8.38 | −0.491 | −69 | −4", "MACE-MPA-0 | PBE | Pnma | 7.97 | −0.509 | −41 | 34", "Each potential's energies are on its own scale. It relaxed the elements too, and the listed phases that were likeliest to compete: 10 compounds of other formulas and 2 other structures of this formula. In PET-OMATPES the energy above these competing phases is −75 meV per atom, which is the height above the mixture. The crystal lies within 5 meV per atom of the lowest other listed structure in that potential, which counts as a tie.", "PET-MAD is left out, since it learned from calculations without spin. Given the above, the following numbers count as no result, and can be far off. PET-MAD gave a volume of 7.78 Å³ per atom, a formation energy of −0.450 eV per atom, a height of −40 meV per atom above the lowest mixture and a height of 12 meV per atom above the formula's lowest other listed structure.", "In PET-OMATPES, the lowest mixture is 61% Mn₅B₆ (structure by analogy, space group Cmmm) and 39% Mn₄B₃ (structure by analogy, space group Pnma), by atoms. In PET-OMat and PET-MAD, it is 79% Mn₅B₆ (structure by analogy, space group Cmmm) and 21% Mn₂B (structure by analogy, space group Fddd), by atoms. In MACE-MPA-0, it is 73% Mn₅B₆ (structure by analogy, space group Cmmm) and 27% Mn₅B₃ (structure by analogy, space group I4/mcm), by atoms. In PET-OMATPES, MACE-MPA-0 and PET-MAD, the formula's lowest other listed structure is MnB (structure by analogy, space group Cmcm). In PET-OMat, it is MnB (structure by analogy, space group I4_1/amd).", "Relaxing the crystal took 10 steps in PET-OMATPES (from PET-OMat's result), 12 steps in PET-OMat and 14 steps in MACE-MPA-0."]}, "run_times": {"this_calculation": ["The learned potentials MACE-MPA-0, PET-MAD, PET-OMat and PET-OMATPES, relaxation in each, 17 runs: from 22 s (4 atoms) to 45 s (28 atoms) on 4 vCPUs, summing to 8.8 min."]}}